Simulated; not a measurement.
{"step": "Al(CH3)3F* + RhF5* → Al(CH3)2F* + Rh(CH3)F5*", "face": "Rh(111)", "about": "Part of a network of reactions for the thermal atomic layer deposition of Rh on itself. The slab was cut from the crystal at rev-vdW-DF2's lattice (a = 3.811 Å), and is 6.6 Å thick, with its lowest 50% of atoms held. In rev-vdW-DF2's tests of this slab with Cl, CO and an adatom, a finer k-mesh than the energies' moved an energy of adsorption by up to 0.01 eV (0.6%), a wider cell (where the site was the same) by 0.04 eV (2.1%), and more held layers by 0.06 eV (3.0%), where the percentages are of those energies' mean size. The clean slab has no moment in rev-vdW-DF2, but r²SCAN+rVV10 has a magnetic state that is 3 meV an atom lower, which isn't used.", "method": "Plane-wave PAW DFT in our DFT code. rev-vdW-DF2 made the structures and vibrations, from starts that learned potentials proposed, and r²SCAN+rVV10, optB88-vdW and RPBE are single points on those structures. optB88-vdW is close kin to rev-vdW-DF2, so their agreement shows little, and RPBE has no dispersion, so it binds large fragments too weakly. A star marks what is adsorbed. Each fragment is alone in its cell on a clean face, where a film that grows is crowded and rough. Energies are electronic, with no zero-point energy unless they say so. The slab is Rh100, with its lowest 50 atoms held, in a cell of 1.57 nm² by 25 Å, with a dipole correction. Its k-mesh is 2×2 shifted for structures and 3×3 for energies, which are extrapolated from a Gaussian smearing of 0.2 eV. Each energy had a search for lower electronic states. rev-vdW-DF2's also tested for a magnet, and the other methods have spin only where it found one. Wavenumbers are with the slab held still, so by the reduced mass the stretch of a bond to one of its atoms is too low, by up to about half where that atom is much the lighter. Reactants and products are each at their lowest found, and apart, from runs that aren't among those timed here. Atoms count as bonded within 1.22 times the sum of their covalent radii plus 0.1 Å, and hollows of different stacking aren't told apart.", "search": "The learned potential PET-MAD began 36 scans and 80 guesses with the bonds half made, and refined the lowest. Another learned potential climbed from 32 copies of the lowest tops. DFT tried 2 of the lowest paths, and a lower one may exist. Moves between sites and conformers are taken to be faster than the step. One calculator jumped between all these structures, which is the likely cause of any warning on its trajectory's energy.", "known_errors": ["Against 15 barriers of small molecules on Ru, Rh, Ir and NiAl, derived from measurements (three are those of functionals that match molecular beams, one of them RPBE), the mean absolute error was 0.41 eV (46% of the mean size) in rev-vdW-DF2, 0.50 (55%) in r²SCAN+rVV10, 0.35 (39%) in optB88-vdW and 0.16 (18%) in RPBE. On average rev-vdW-DF2 put the 7 from the gas 0.56 eV (77%) too low, the 5 splittings on the surface 0.29 eV (31%) too low and the 3 recombinations 0.28 eV (22%) too high. In rev-vdW-DF2, 29 differences between them of over 0.2 eV (0.87 on average) were 58% off, and 86% had the right sign. So rev-vdW-DF2 missed our pass mark (0.2 eV and 25%, with differences under 50% off and 85% right in sign). RPBE met it. Trends between faces are barely tested. No measured case had a halogen, a precursor or a large ligand, or was on Mo or a silicide.", "In all 26 whole reactions that were checked against tabulated enthalpies (of metal halides, carbonyls and RuO₄), all four methods put the way from the gaseous precursor to the film too far uphill, by a mean 1.6 to 1.9 eV a molecule (47% to 57% of the mean size). Their spread doesn't show this error, and how it's shared among the steps is unknown.", "A random 162 steps were searched again on PET-MAD alone, about three times as hard and from another seed. In rev-vdW-DF2 its top was over 0.1 eV lower (about 14% of a typical barrier) in 24, and that much higher in 11. Only 10 of the lower ones were converged saddles that lead to the products, and those were at most 0.5 eV lower.", "As a test of the program alone, VASP made r²SCAN+rVV10 single points on the same structures for 1099 steps of smaller fragments without spin. Its barriers differed from our DFT code's by a mean 0.004 eV (0.6% of their mean size), and by at most 0.03."], "outcome": "On the lowest proposed path DFT couldn't converge this step's saddle, so the barrier is only an estimate, which may be too high or too low. The top is no stationary point: DFT relaxed it with its reacting coordinates held where PET-MAD's path was highest, and with springs on any other bond within the adsorbate that was about to part. ", "reaction_energy_eV": {"rev-vdW-DF2": -0.89, "optB88-vdW": -0.79, "RPBE": -0.97, "signs": "agree"}, "in_rev-vdW-DF2": {"apart": {"Al(CH3)3F*": "C to 1 Rh; F to 1 Rh", "RhF5*": "Rh to 2 Rh; F to 1 Rh (×4)", "Al(CH3)2F*": "Al to 3 Rh; C to 1 Rh (×2)", "Rh(CH3)F5*": "F to 1 Rh (×3)"}, "at_the_top": {"bonds_to_the_slab_Å": {"Al1–Rh(s)": [2.52, 2.58, 2.81], "C2–Rh(s)": [2.16], "C6–Rh(s)": [2.11, 2.5], "H8–Rh(s)": [1.91], "F14–Rh(s)": [2.4], "Rh15–Rh(s)": [2.53, 2.75, 2.92], "F16–Rh(s)": [2.06], "F17–Rh(s)": [2.19], "F18–Rh(s)": [2.08], "F20–Rh(s)": [2.12]}, "own_bonds_Å": {"Al1–C2": 2.29, "C6–H8": 1.16, "Al1–C10": 1.96, "Al1–F14": 1.73, "C6–Rh15": 2.33, "H9–Rh15": 2.01, "Rh15–F16": 2.31, "Rh15–F17": 2.08, "Rh15–F18": 2.09, "Rh15–F19": 1.95, "Rh15–F20": 2.03}, "bader_charge_e": -1.14, "bader_charges_e": {"Al1": 2.26, "C2": -0.39, "C6": -0.25, "C10": -0.7, "F14": -0.84, "Rh15": 1.27, "F16": -0.62, "F17": -0.58, "F18": -0.55, "F19": -0.55, "F20": -0.54}, "work_function_eV": {"clean": 5.42, "with_it": 6.07}, "d_band_centre_of_the_bonded_atoms_when_clean_eV": -1.77, "largest_move_of_a_slab_atom_Å": 0.23, "wavenumbers_cm-1": "239i 30i 45 46 63 72 82 91 94 102 105 116 121 144 152 174 182 201 224 230 236 263 273 276 299 322 337 361 362 373 382 411 412 523 578 635 637 649 667 683 725 736 1158 1162 1210 1279 1358 1382 1398 1406 1409 2315 2687 2784 2810 2931 2943 3007 3008 3026", "structure_Å": "Al1 0.00 0.00 2.17; C2 -0.68 2.18 2.30; H3 -1.73 2.01 2.59; H4 -0.02 1.84 3.13; H5 -0.47 3.26 2.31; C6 3.65 2.80 1.81; H7 4.60 2.27 2.05; H8 2.77 2.05 1.84; H9 3.35 3.25 2.80; C10 1.33 -0.33 3.58; H11 0.82 -0.40 4.55; H12 2.07 0.49 3.63; H13 1.88 -1.26 3.40; F14 -1.57 -0.67 2.43; Rh15 3.87 5.10 2.19; F16 1.70 4.32 2.01; F17 5.76 4.22 2.15; F18 2.40 6.58 2.10; F19 3.77 4.96 4.13; F20 5.03 6.76 2.13; Rh(s) -1.68 -0.70 0.03; Rh(s) 1.07 -0.73 0.00; Rh(s) -0.33 1.67 0.23; Rh(s) 2.40 1.60 0.02; Rh(s) 3.75 3.86 -0.01; Rh(s) 2.37 6.36 0.03; Rh(s) 5.09 6.33 0.05; Rh(s) 1.05 4.01 0.08; Rh(s) 6.43 3.99 0.09"}}, "notes": ["Whatever has over nine atoms other than H is in a wider cell than the rest. Each energy is taken against its own cell's clean slab.", "Past the top further bonds part, to give Al(CH3)2F* + Rh(CH3)F4* + F*, so the path doesn't end at the equation's products, and any backward rate follows only from detailed balance."], "doubts": ["Some of these results are doubtful; see the notes after them."], "notes_on_the_results": {"doubts": ["Rh(CH3)F5* has a moment, but r²SCAN+rVV10 would make the whole slab a magnet. So that method ran without spin, and its energy includes rev-vdW-DF2's change with spin, of -0.12 eV."]}, "run_times": ["a search for a fragment's poses with the learned potential PET-MAD (114 atoms): 1,142 s on 16 vCPUs (AMD EPYC).", "a search for a step's saddles with the learned potential PET-MAD (120 atoms): 4,474 s on 16 vCPUs (Intel Xeon).", "rev-vdW-DF2 search for a saddle and its ends in our DFT code, with the learned potential PET-MAD choosing the steps (120 atoms): 9,151 s on 16 vCPUs (AMD EPYC).", "rev-vdW-DF2 relaxation of a slab in our DFT code (100 atoms): 59 s on 16 vCPUs (AMD EPYC).", "rev-vdW-DF2 single point on a slab in our DFT code, with a search for lower electronic states, 3 runs (100 to 120 atoms): 37 to 1,082 s each on 16 vCPUs (AMD EPYC).", "r²SCAN+rVV10 single point on a slab in our DFT code, with a search for lower electronic states, 2 runs (100 to 120 atoms): 352 to 421 s each on 16 vCPUs (AMD EPYC).", "optB88-vdW single point on a slab in our DFT code, with a search for lower electronic states, 2 runs (100 to 120 atoms): 75 to 167 s each on 16 vCPUs (AMD EPYC).", "RPBE single point on a slab in our DFT code, with a search for lower electronic states, 2 runs (100 to 120 atoms): 57 to 270 s each on 16 vCPUs (AMD EPYC, Intel Xeon).", "searches for saddles and their ends with a learned potential, and not DFT (120 atoms): 44 s on one shared H100.", "rev-vdW-DF2 force constants of an adsorbate by finite differences in our DFT code, 4 runs (120 atoms): 1,092 to 2,017 s each on 16 vCPUs (AMD EPYC, Intel Xeon)."]}